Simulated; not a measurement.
{"formula": "La5Sn2Ge2", "space_group": "Cmce", "property": "orbital make-up of the electronic states", "method": {"name": "r²SCAN, with Löwdin's projections of the states", "program": "our DFT code", "known_error": "In our tests on 61 crystals, our DFT code and VASP agreed within 0.05 eV on a centre and 1 point on a share nine times in ten, but another choice of orbitals often changes a share by 10 to 60% of itself, and typically moves a centre by 0.1 eV, or by 0.3 for an early metal's d and 0.7 for a metal's p."}, "notes": ["Our DFT code projects the states on free atoms' orbitals, made orthogonal by Löwdin's method, and our own script averages over energy, so counts and shares are approximate.", "A shell's centre is the mean energy of the middle 80% of its filled states, over all its element's atoms, and its marks are the means around their 10% and 90% points. Its count includes its share of the bonds, so a formally empty shell has one too.", "Energies are from the Fermi level, and states are counted down to −12 eV, or −17 for La 5d, Sn 5s, Sn 5p, Ge 4s and Ge 4p. A shell may have gaps between its marks, so its centre is a mean and needn't be a level. Weight in a distant band can pull a mark far out, and the centre too.", "Densities of states are of both spins, and are converged to about 5%, except beside narrow peaks and in dips. Those at the Fermi level are averaged over about 0.1 eV, so beside a steep edge they take in its tail.", "The rest of the states lies in shells that aren't named, such as most elements' outer s, or in no orbital, as between the atoms. Most metals' empty p shells aren't projected on, so their neighbours' counts and shares take in part of that weight.", "The d shell of La is wide enough to take in part of the neighbours' states, so its weight in the filled states and at the Fermi level can be too high.", "The f shell of La is empty in the free atom, so its count is mixed in from other states, and its weight in the filled states and at the Fermi level depends much on the projection.", "These states are calculated without spin–orbit coupling, which would split Sn 5p.", "The remaining notes are on the crystal's structure and ground state.", "r²SCAN can give a metal moments that are too large, or that the real one lacks, and can choose the wrong order."], "caution": "The crystal's structure or ground state is in some doubt; see the notes after the results.", "values": {"filled_shells": {"La 5d": {"electrons_per_atom": 2.0, "centre_eV": -1.8, "lower_mark_eV": -5.9, "upper_mark_eV": -0.5}, "La 4f": {"electrons_per_atom": 0.1, "centre_eV": -1.18, "lower_mark_eV": -3.7, "upper_mark_eV": -0.4}, "Sn 5s": {"electrons_per_atom": 1.4, "centre_eV": -6.82, "lower_mark_eV": -7.2, "upper_mark_eV": -6.0}, "Sn 5p": {"electrons_per_atom": 3.0, "centre_eV": -1.4, "lower_mark_eV": -2.5, "upper_mark_eV": -0.5}, "Ge 4s": {"electrons_per_atom": 1.4, "centre_eV": -8.0, "lower_mark_eV": -9.0, "upper_mark_eV": -6.4}, "Ge 4p": {"electrons_per_atom": 2.9, "centre_eV": -1.89, "lower_mark_eV": -3.3, "upper_mark_eV": -0.9}}, "states_at_the_fermi_level_per_eV_per_atom": 0.34, "mean_states_per_eV_per_atom_in_ranges_from_the_fermi_level": {"−1.5 to 0 eV": 0.85, "−0.3 to 0 eV": 0.21, "0 to 0.3 eV": 0.86, "0 to 1.5 eV": 0.93}, "shares_at_the_fermi_level_percent": {"La 5d": 74, "Ge 4p": 7, "Sn 5p": 7, "La 4f": 6, "Ge 4s": 1, "the rest": 4}, "states_at_the_fermi_level_per_eV_per_atom_of_its_element": {"La 5d": 0.45, "La 4f": 0.035, "Sn 5s": 0.006, "Sn 5p": 0.11, "Ge 4s": 0.012, "Ge 4p": 0.11}}, "structure": {"cell": {"a": 16.12, "b": 8.364, "c": 8.398}, "sites": [["La", "4a", 0, 0, 0], ["La", "16g", 0.1334, 0.1754, 0.3273], ["Sn", "8d", 0.207, 0, 0], ["Ge", "8f", 0, 0.1164, 0.6171]], "relaxed_in": "r²SCAN", "starting_structure": "a calculated one from the Alexandria database"}, "ground_state": {"method": "r²SCAN", "program": "our DFT code", "energy_above_hull_meV_per_atom": 40, "magnetic_order": "ferromagnetic", "kind_of_order_is_decided_in_this_method": false}, "notes_on_the_results": {"notes": ["Within 1.5 eV of the Fermi level the density of states, per eV and atom and averaged over about 0.1 eV, is highest (1.66) at the upper end of that range. Within 1.5 eV of the Fermi level it is lowest (0.20) at −0.15 eV.", "The remaining notes are on the crystal's structure and ground state.", "The magnetic order is undecided, since the lowest states are too close to rank with confidence."]}, "run_times": {"this_property": ["Our DFT code, r²SCAN single point with density of states (18 atoms, 5×5×5 k-mesh, 648-point k-mesh for the density of states, spin-polarised): 3.0 min on 16 vCPUs (AMD EPYC)."]}}